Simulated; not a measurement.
{"title": "Diffusion of H through Ti₃SiC₂, as an interstitial", "series": ["H in conducting carbides, between the sites", "Light impurities in Ti₃SiC₂, between the sites"], "method": "Plane-wave PAW DFT in VASP 6.6.1, in a neutral periodic cell of the ideal crystal, of fixed size, with no spin–orbit coupling. The supercells have no spin, though PBEsol tested the guest's main structures for a moment. The learned potentials PET-OMat-S 1.0 and PET-MAD-S 1.6 proposed structures and shaped the optimiser's steps, and give none of the values. r²SCAN relaxed them with quicker settings: a coarse 2×2×2 k-mesh, a smearing of 0.2 eV, a cutoff of 400 eV, and softer PAW datasets, some with fewer semicore shells. Those also gave the guest's force constants, by central differences with the host held still. Its final energies are single points at 500 eV, with the recommended or harder datasets, on a 5×5×4 mesh in the coarse mesh's density (Harris's energy), extrapolated from a smearing of 0.1 eV to none. For those each structure was given any symmetry that it had within 0.1 Å, and stretched to those datasets' lattice, which was relaxed at 800 eV. r²SCAN+rVV10, PBEsol and RPBE gave single points at those structures on the coarse mesh, stretched to each one's own lattice (for r²SCAN+rVV10 only to first order, by the pressure), and take r²SCAN's correction for the mesh and its force constants. Each relaxed its own gases and elements.", "search": "Between them the potentials found 31 forms and tried 115 paths. r²SCAN's runs on those that could matter numbered 28 for single points, 3 for relaxations and 9 for searches for saddles. Each new saddle that converged was followed down to its ends. Twenty random cases were searched again, harder and from another seed but with the same potentials. They gave no path that was over 0.02 eV (1%) lower. The guest may push out a host atom that stays near, but the crystal has no other defect. In a real film, grain boundaries are often much faster than the lattice.", "definitions": "A migration barrier is the highest saddle of the lowest path found on which the guest can travel without end in those directions, over its lowest form. Directions are on the conventional cell's three axes. The diffusivity is a lone interstitial's, from harmonic transition-state theory for each hop found, summed over the crystal's network of them. It counts only the guest's own vibrations, and leaves out the host's, tunnelling, recrossing, expansion, melting and changes of phase. The theory fails where a barrier is under a few kT, and an error of 0.1 eV is 0.75 decades at 400 °C. The activation energy and D₀ are those of the tangent to ln D against 1/kT. The permeability is the interstitials' steady flux times a film's thickness, with 1 bar of each named gas on one side and no guest on the other. It assumes a dilute solution, surfaces in equilibrium with the gases, and that no compound of the guest forms, so under a reactive gas it's only a coefficient, to be scaled down to the guest's real activity. A relaxation volume is the defect's swelling of the crystal at a fixed shape: the rise in the cell's pressure times its volume, over the bulk modulus for an even scaling of the perfect crystal. A free crystal's can differ much where the crystal is anisotropic or its atoms shift under pressure, and a small one even in sign. The strain energy is roughly what the even swelling would release, and hasn't been taken off.", "known_errors": "The main method was set against measurements of hydrogen in compounds: 1 of its activation energies was off by 22% (0.10 eV too high). That had too few cases for a verdict. Any other quantity here is unchecked. In tests, a still finer mesh moved barriers by up to 0.04 eV (3%) in eight cases, harder datasets at 600 eV by up to 0.01 eV (1%) in six, and a self-consistent density by as much in five. The fine mesh's own correction can be 0.2 eV (about 10%), so the path that the coarse one chose may not be quite the lowest. The cell's size wasn't tested. Relaxation volumes come from the coarse mesh, and were up to 12% off for five interstitials, and probably about 20% for copper's vacancy, though one doubtful test gave 50%. A hop that seemed to lie well under the highest had only one single point, which can miss its top.", "host": {"name": "Ti₃SiC₂", "structure": "layered MAX phase", "space_group": "P6_3/mmc (194)", "r²SCAN lattice constants, Å": [3.07, 3.07, 17.682], "r²SCAN bulk modulus, under a uniform stretch with no relaxation, GPa": 207, "supercell": "192 sites, about 12 Å or more from their images", "formation energy, eV per atom": {"r²SCAN": -0.96, "r²SCAN+rVV10": -0.98, "PBEsol": -0.92, "RPBE": -0.85}, "r²SCAN mean Bader charges, e": {"Ti": 1.59, "Si": -1.03, "C": -1.88}}, "traps": "In r²SCAN, the C vacancy binds this guest by 1.26 eV. In r²SCAN, the Si vacancy binds this guest by 1.23 eV. In r²SCAN, the Ti vacancy binds this guest by 1.33 eV. That vacancy isn't a plain one: when alone a host atom takes another element's site, and with the guest a host atom takes another element's site. Such traps lower the effective diffusivity, but not the steady permeation by interstitials.", "values": {"migration barrier within the (0 0 1) plane, eV": {"static": {"r²SCAN": 0.39, "r²SCAN+rVV10": 0.39, "PBEsol": 0.35, "RPBE": 0.34}, "with zero-point energies": {"r²SCAN": 0.39, "r²SCAN+rVV10": 0.39, "PBEsol": 0.35, "RPBE": 0.33}}, "migration barrier in all three dimensions, eV": {"static": {"r²SCAN": 1.27, "r²SCAN+rVV10": 1.29, "PBEsol": 1.26, "RPBE": 1.2}, "with zero-point energies": {"r²SCAN": 1.43, "r²SCAN+rVV10": 1.44, "PBEsol": 1.42, "RPBE": 1.35}}, "agreement": "r²SCAN, r²SCAN+rVV10, PBEsol and RPBE put the lowest static barrier from 0.34 to 0.39 eV, a spread of 13% of r²SCAN's value.", "diffusivity in the fastest direction": {"direction, in r²SCAN at 400 °C": "within the (0 0 1) plane", "log₁₀ D, with D in m²/s": {"100 °C": {"r²SCAN": -11.6, "r²SCAN+rVV10": -11.6, "PBEsol": -11.3, "RPBE": -10.9}, "400 °C": {"r²SCAN": -9.3, "r²SCAN+rVV10": -9.3, "PBEsol": -9.2, "RPBE": -8.9}, "800 °C": {"r²SCAN": -8.2, "r²SCAN+rVV10": -8.2, "PBEsol": -8.2, "RPBE": -8.0}}, "activation energy at 400 °C, eV": {"r²SCAN": 0.39, "r²SCAN+rVV10": 0.39, "PBEsol": 0.35, "RPBE": 0.33}, "log₁₀ D₀ at 400 °C, with D₀ in m²/s": {"r²SCAN": -6.4, "r²SCAN+rVV10": -6.4, "PBEsol": -6.5, "RPBE": -6.4}}, "diffusivity in the slowest direction": {"direction, in r²SCAN at 400 °C": "along [0 0 1]", "log₁₀ D, with D in m²/s": {"100 °C": {"r²SCAN": -24.4, "r²SCAN+rVV10": -24.5, "PBEsol": -24.3, "RPBE": -23.3}, "400 °C": {"r²SCAN": -15.9, "r²SCAN+rVV10": -16.0, "PBEsol": -16.0, "RPBE": -15.4}, "800 °C": {"r²SCAN": -12.2, "r²SCAN+rVV10": -12.3, "PBEsol": -12.2, "RPBE": -11.9}}, "activation energy at 400 °C, eV": {"r²SCAN": 1.37, "r²SCAN+rVV10": 1.38, "PBEsol": 1.36, "RPBE": 1.29}, "log₁₀ D₀ at 400 °C, with D₀ in m²/s": {"r²SCAN": -5.7, "r²SCAN+rVV10": -5.7, "PBEsol": -5.7, "RPBE": -5.7}}, "r²SCAN's diffusivity of deuterium over that of H": {"100 °C": 0.74, "400 °C": 0.72, "800 °C": 0.72}, "log₁₀ of the permeability in the fastest direction, in atoms m⁻¹ s⁻¹": {"under H₂": {"100 °C": {"r²SCAN": 8.8, "r²SCAN+rVV10": 9.3, "PBEsol": 11.7, "RPBE": 7.6}, "400 °C": {"r²SCAN": 13.4, "r²SCAN+rVV10": 13.6, "PBEsol": 14.9, "RPBE": 12.7}, "800 °C": {"r²SCAN": 15.6, "r²SCAN+rVV10": 15.7, "PBEsol": 16.5, "RPBE": 15.1}}}}, "the lowest form, in r²SCAN": {"form": "The guest lies 1.77 Å from the nearest site, which is one of Si.", "guest's nearest atoms' distances, Å": {"Ti": [1.98, 1.98], "Si": [2.04, 2.04, 2.04]}, "guest's Bader charge, e": -0.57, "guest's Bader volume, Å³": 5.4, "quanta of the guest's vibrations, meV": [43, 43, 168], "relaxation volume, Å³": 1.4, "strain energy of the fixed cell, eV": 0.0, "atoms around the guest (x y z from it, Å)": "Ti 0.00 0.00 1.98; Ti 0.00 0.00 -1.98; Si 0.00 -2.04 0.00; Si -1.77 1.02 0.00; Si 1.77 1.02 0.00; Si -3.08 -1.78 0.00; Si 3.08 -1.78 0.00; Si 0.00 3.55 0.00"}, "the highest saddle for travel within the (0 0 1) plane, in r²SCAN": {"on a hop in which": "the guest moves 2.03 Å", "form": "The guest lies 1.62 Å from the nearest site, which is one of Si.", "guest's nearest atoms' distances, Å": {"Si": [1.81, 1.81], "Ti": [1.86]}, "guest's Bader charge, e": -0.61, "guest's Bader volume, Å³": 5.3, "quanta of the guest's vibrations across the path, meV": [100, 152], "relaxation volume, Å³": 1.8, "strain energy of the fixed cell, eV": 0.0, "atoms around the guest (x y z from it, Å)": "Si -1.74 -0.17 -0.46; Si 1.74 -0.17 -0.46; Ti 0.00 -1.10 1.51; Si 0.00 2.57 -0.48; Ti 1.54 1.57 1.56; Ti -1.54 1.57 1.56; Ti 0.00 -1.10 -2.46; C 0.00 0.68 2.66; Si 0.00 -2.97 -0.47; Ti 1.54 1.57 -2.48; Ti -1.54 1.57 -2.48"}, "the highest saddle for travel in all three dimensions, in r²SCAN": {"on a hop in which": "the guest moves 1.38 Å", "form": "The guest lies 1.03 Å from the nearest site, which is one of C.", "guest's nearest atoms' distances, Å": {"C": [1.12]}, "guest's Bader charge, e": -0.22, "guest's Bader volume, Å³": 2.7, "quanta of the guest's vibrations across the path, meV": [255, 308], "relaxation volume, Å³": 3.0, "strain energy of the fixed cell, eV": 0.0, "atoms around the guest (x y z from it, Å)": "C 1.12 0.01 0.06; Ti -0.55 0.98 1.29; Ti -0.55 -0.95 -1.34; C -2.03 0.01 0.05; Ti 1.04 -1.80 1.16; Ti 1.04 1.80 -1.24; C -0.50 -2.65 0.03; C -0.50 2.67 0.05; C -0.50 0.88 -2.53; Ti -2.04 -1.77 1.15; Ti -2.04 1.78 -1.24; Ti 2.59 0.91 1.18; Ti 2.57 -0.89 -1.25; C 1.03 -1.78 -2.55; Si -0.50 -0.91 3.18"}, "path": {"about": "These hops can be repeated without end, with any steps between forms that differ by under 0.35 Å, which are taken to have no barrier and aren't listed. Energies here are r²SCAN's with the quicker settings, which can be 0.1 eV or more off, over form A, which is the lowest. A form with no energy wasn't fully relaxed in DFT, and its shape may be a learned potential's.", "forms": {"A": {"energy, eV": 0.0, "form": "The guest lies 1.77 Å from the nearest site, which is one of Si.", "guest's nearest atoms' distances, Å": {"Ti": [1.98, 1.98], "Si": [2.04, 2.04, 2.04]}}, "B": {"energy, eV": 0.13, "form": "The guest lies 2.03 Å from the nearest site, which is one of Si.", "guest's nearest atoms' distances, Å": {"Ti": [2.01, 2.01, 2.01], "Si": [2.15, 2.15, 2.15], "C": [2.22]}}}, "hops": [{"from": "A", "to": "B", "in which": "the guest moves 2.03 Å", "top, eV": 0.41}, {"from": "B", "to": "A", "in which": "the guest moves 2.03 Å", "top, eV": 0.41}]}, "run_times": ["a perfect crystal, relaxed in r²SCAN in VASP, 5 runs (2 to 12 atoms): 68 to 1,081 s each on 32 vCPUs (AMD EPYC, Intel Xeon).", "a perfect crystal, relaxed in PBEsol in VASP, 4 runs (2 to 12 atoms): 35 to 332 s each on 32 vCPUs (AMD EPYC).", "a perfect crystal, relaxed in RPBE in VASP, 4 runs (2 to 12 atoms): 33 to 594 s each on 32 vCPUs (AMD EPYC, Intel Xeon).", "a perfect crystal, relaxed in r²SCAN+rVV10 in VASP, 4 runs (2 to 12 atoms): 68 to 914 s each on 32 vCPUs (AMD EPYC).", "a reference gas, relaxed in r²SCAN in VASP, with its vibrations (2 atoms): 197 s on 16 vCPUs (AMD EPYC).", "a reference gas, relaxed in PBEsol in VASP, with its vibrations (2 atoms): 195 s on 16 vCPUs (AMD EPYC).", "a reference gas, relaxed in RPBE in VASP, with its vibrations (2 atoms): 90 s on 16 vCPUs (AMD EPYC).", "a reference gas, relaxed in r²SCAN+rVV10 in VASP, with its vibrations (2 atoms): 550 s on 16 vCPUs (AMD EPYC).", "single points in r²SCAN and r²SCAN+rVV10 in VASP, with Bader charges by critic2, and r²SCAN's levels on the fine mesh, 9 runs (192 to 193 atoms): 5,807 to 26,884 s each on 32 vCPUs (AMD EPYC, Intel Xeon).", "a PBEsol single point in VASP, on the coarse mesh, 9 runs (192 to 193 atoms): 1,674 to 2,871 s each on 16 vCPUs (AMD EPYC, Intel Xeon).", "a RPBE single point in VASP, on the coarse mesh, 9 runs (192 to 193 atoms): 2,536 to 5,447 s each on 16 vCPUs (AMD EPYC, Intel Xeon).", "a search for forms and paths with the learned potential PET-OMat-S 1.0, which only proposes structures (193 atoms): 1,495 s on 8 vCPUs (AMD EPYC).", "a search for forms and paths with the learned potential PET-MAD-S 1.6, which only proposes structures (193 atoms): 2,327 s on 8 vCPUs (AMD EPYC).", "the choice of the next runs, with any further paths from the learned potential PET-OMat-S 1.0, 7 runs: 2 to 113 s each on 4 vCPUs (AMD EPYC, Intel Xeon).", "a r²SCAN single point in VASP, to screen a proposed structure, 28 runs (193 atoms): 1,501 to 3,465 s each on 16 vCPUs (AMD EPYC, Intel Xeon).", "a r²SCAN relaxation in VASP, with the guest's force constants, 3 runs (193 atoms): 3,049 to 6,197 s each on 32 vCPUs (AMD EPYC).", "a r²SCAN search for a saddle in VASP, with the guest's force constants and a descent to its ends, 8 runs (193 atoms): 3,782 to 14,039 s each on 32 vCPUs (AMD EPYC).", "a r²SCAN search for a saddle in VASP, from an elastic band, with the guest's force constants and a descent to its ends (193 atoms): 10,317 s on 32 vCPUs (AMD EPYC).", "PBEsol single points in VASP, with and without spin, 2 runs (193 atoms): 4,658 to 6,476 s each on 16 vCPUs (AMD EPYC, Intel Xeon)."]}